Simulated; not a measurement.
{"series": "on several surfaces: first Mg(EtCp)₂ binds at X–H and loses EtCp as EtCpH; and in this step H₂O replaces the grafted group's EtCp with OH, releasing EtCpH", "what_changes": "the surface", "about": "These values are gathered from the members' own records, and the series may have further members that aren't given here. A pair of members is compared in the methods that have both. The methods disagree on it if two put it in opposite orders, each by more than any stated margin, and it's otherwise too close to tell if one is within that margin. Signs are counted likewise. A percentage is null where the mean size is within the margin. Agreement between methods doesn't show that they're right.", "quantities": [{"quantity": "the saddle's energy from the gas, in eV", "methods_and_checks": [{"for": ["hydroxylated MgO(111), with 13.1 bridging OH per nm²"], "about": "Plane-wave PAW DFT on slabs in VASP 6.6.1, with no zero-point terms. A learned potential proposed the structures, r²SCAN+rVV10 converged them, and any other method is a single point on those. This sort of step missed our check against measurements. Against 4 measured apparent activation energies, of silanes with silica's OH and of water with Al–CH₃, with zero-point terms added, r²SCAN+rVV10 was off by 0.27 eV on average (31% of their mean size), and too low in 2. On the same structures the error was 0.26 eV (30%) in HSE06-D3(BJ), 0.28 eV (33%) in rev-vdW-DF2, 0.48 eV (56%) in RPBE. Of 5 differences over 0.3 eV between those cases, r²SCAN+rVV10 had the right sign in 3, and was off by 0.45 eV (55%) on average. One reference was measured in supercritical CO₂, and one is our slope through two measured rates. No barrier of a metal precursor, or on a nitride, was checked. As a rough test of energies, one molecule's ligand exchanges in r²SCAN+rVV10 released this share of a whole cycle's measured heat, which includes the film's condensation: 72% for Al₂O₃. These checks, and any counts of repeated searches, are from calculations in our DFT code, another code. On our DFT code's structures for 81 cases, VASP's barriers and energies differed from that code's by a mean 0.016 eV in r²SCAN+rVV10 (1.4% of their mean size), by 0.009 eV or less in HSE06-D3(BJ) and RPBE (under 1%), and by 0.031 eV in rev-vdW-DF2 (3%). In the 38 quickest of 64 cases that were repeated whole, r²SCAN+rVV10's values differed by a median 0.013 eV (1%). But three of those searches ended with another path or site, and had values up to fourfold, or 1.5 eV, apart. RPBE has no dispersion term, so can put a state that dispersion binds, as it does a large adsorbed molecule, far too high. The methods' agreement is therefore also counted without it."}, {"for": ["α-cristobalite SiO₂(101) with 4.9 single silanols per nm²"], "about": "Plane-wave PAW DFT on slabs in VASP 6.6.1, with no zero-point terms. A learned potential proposed the structures, r²SCAN+rVV10 converged them, and any other method is a single point on those. This sort of step missed our check against measurements. Against 4 measured apparent activation energies, of silanes with silica's OH and of water with Al–CH₃, with zero-point terms added, r²SCAN+rVV10 was off by 0.27 eV on average (31% of their mean size), and too low in 2. On the same structures the error was 0.26 eV (30%) in HSE06-D3(BJ), 0.28 eV (33%) in rev-vdW-DF2, 0.48 eV (56%) in RPBE. Of 5 differences over 0.3 eV between those cases, r²SCAN+rVV10 had the right sign in 3, and was off by 0.45 eV (55%) on average. One reference was measured in supercritical CO₂, and one is our slope through two measured rates. No barrier of a metal precursor, or on a nitride, was checked. As a rough test of energies, one molecule's ligand exchanges in r²SCAN+rVV10 released this share of a whole cycle's measured heat, which includes the film's condensation: 72% for Al₂O₃. These checks, and any counts of repeated searches, are from calculations in our DFT code, another code. On our DFT code's structures for 81 cases, VASP's barriers and energies differed from that code's by a mean 0.016 eV in r²SCAN+rVV10 (1.4% of their mean size), by 0.009 eV or less in HSE06-D3(BJ) and RPBE (under 1%), and by 0.031 eV in rev-vdW-DF2 (3%). In the 38 quickest of 64 cases that were repeated whole, r²SCAN+rVV10's values differed by a median 0.013 eV (1%). But three of those searches ended with another path or site, and had values up to fourfold, or 1.5 eV, apart. RPBE has no dispersion term, so can put a state that dispersion binds, as it does a large adsorbed molecule, far too high. The methods' agreement is therefore also counted without it. A value “on a cluster” is a hybrid's on the slab, corrected to the named method on a cluster that is cut from it, and so isn't independent of that hybrid's."}], "members": [{"member": "hydroxylated MgO(111), with 13.1 bridging OH per nm²", "note": "Its own record lists a doubt.", "r²SCAN+rVV10": 0.15, "HSE06-D3(BJ)": 0.27, "rev-vdW-DF2": 0.14, "RPBE": 0.48}, {"member": "α-cristobalite SiO₂(101) with 4.9 single silanols per nm²", "r²SCAN+rVV10": -0.52, "HSE06-D3(BJ)": -0.38, "rev-vdW-DF2": -0.52, "RPBE": -0.12, "ωB97M-V on a cluster": -0.29}], "agreement": {"margin": 0.03, "all methods but RPBE and ωB97M-V on a cluster": {"on_each_member's_sign": {"agree": 2, "disagree": 0}, "on_each_pair's_order": {"agree": 1, "disagree": 0}}, "all methods": {"on_each_member's_sign": {"agree": 2, "disagree": 0}, "on_each_pair's_order": {"agree": 1, "disagree": 0}}, "HSE06-D3(BJ) against r²SCAN+rVV10": {"on_each_member's_sign": {"agree": 2, "disagree": 0}, "on_each_pair's_order": {"agree": 1, "disagree": 0}, "mean_difference": 0.13, "mean_absolute_difference_as_percent_of_the_mean_size": 38.8, "mean_absolute_difference_in_changes_between_members_as_percent_of_their_mean_size": 3.0}, "rev-vdW-DF2 against r²SCAN+rVV10": {"on_each_member's_sign": {"agree": 2, "disagree": 0}, "on_each_pair's_order": {"agree": 1, "disagree": 0}, "mean_difference": -0.005, "mean_absolute_difference_as_percent_of_the_mean_size": 1.5, "mean_absolute_difference_in_changes_between_members_as_percent_of_their_mean_size": 1.5}, "RPBE against r²SCAN+rVV10": {"on_each_member's_sign": {"agree": 2, "disagree": 0}, "on_each_pair's_order": {"agree": 1, "disagree": 0}, "mean_difference": 0.365, "mean_absolute_difference_as_percent_of_the_mean_size": 109.0, "mean_absolute_difference_in_changes_between_members_as_percent_of_their_mean_size": 10.4}}}, {"quantity": "the adsorption energy, in eV", "methods_and_checks": [{"for": ["hydroxylated MgO(111), with 13.1 bridging OH per nm²"], "about": "Plane-wave PAW DFT on slabs in VASP 6.6.1, with no zero-point terms. A learned potential proposed the structures, r²SCAN+rVV10 converged them, and any other method is a single point on those. This sort of step missed our check against measurements. Against 4 measured apparent activation energies, of silanes with silica's OH and of water with Al–CH₃, with zero-point terms added, r²SCAN+rVV10 was off by 0.27 eV on average (31% of their mean size), and too low in 2. On the same structures the error was 0.26 eV (30%) in HSE06-D3(BJ), 0.28 eV (33%) in rev-vdW-DF2, 0.48 eV (56%) in RPBE. Of 5 differences over 0.3 eV between those cases, r²SCAN+rVV10 had the right sign in 3, and was off by 0.45 eV (55%) on average. One reference was measured in supercritical CO₂, and one is our slope through two measured rates. No barrier of a metal precursor, or on a nitride, was checked. As a rough test of energies, one molecule's ligand exchanges in r²SCAN+rVV10 released this share of a whole cycle's measured heat, which includes the film's condensation: 72% for Al₂O₃. These checks, and any counts of repeated searches, are from calculations in our DFT code, another code. On our DFT code's structures for 81 cases, VASP's barriers and energies differed from that code's by a mean 0.016 eV in r²SCAN+rVV10 (1.4% of their mean size), by 0.009 eV or less in HSE06-D3(BJ) and RPBE (under 1%), and by 0.031 eV in rev-vdW-DF2 (3%). In the 38 quickest of 64 cases that were repeated whole, r²SCAN+rVV10's values differed by a median 0.013 eV (1%). But three of those searches ended with another path or site, and had values up to fourfold, or 1.5 eV, apart. RPBE has no dispersion term, so can put a state that dispersion binds, as it does a large adsorbed molecule, far too high. The methods' agreement is therefore also counted without it."}, {"for": ["α-cristobalite SiO₂(101) with 4.9 single silanols per nm²"], "about": "Plane-wave PAW DFT on slabs in VASP 6.6.1, with no zero-point terms. A learned potential proposed the structures, r²SCAN+rVV10 converged them, and any other method is a single point on those. This sort of step missed our check against measurements. Against 4 measured apparent activation energies, of silanes with silica's OH and of water with Al–CH₃, with zero-point terms added, r²SCAN+rVV10 was off by 0.27 eV on average (31% of their mean size), and too low in 2. On the same structures the error was 0.26 eV (30%) in HSE06-D3(BJ), 0.28 eV (33%) in rev-vdW-DF2, 0.48 eV (56%) in RPBE. Of 5 differences over 0.3 eV between those cases, r²SCAN+rVV10 had the right sign in 3, and was off by 0.45 eV (55%) on average. One reference was measured in supercritical CO₂, and one is our slope through two measured rates. No barrier of a metal precursor, or on a nitride, was checked. As a rough test of energies, one molecule's ligand exchanges in r²SCAN+rVV10 released this share of a whole cycle's measured heat, which includes the film's condensation: 72% for Al₂O₃. These checks, and any counts of repeated searches, are from calculations in our DFT code, another code. On our DFT code's structures for 81 cases, VASP's barriers and energies differed from that code's by a mean 0.016 eV in r²SCAN+rVV10 (1.4% of their mean size), by 0.009 eV or less in HSE06-D3(BJ) and RPBE (under 1%), and by 0.031 eV in rev-vdW-DF2 (3%). In the 38 quickest of 64 cases that were repeated whole, r²SCAN+rVV10's values differed by a median 0.013 eV (1%). But three of those searches ended with another path or site, and had values up to fourfold, or 1.5 eV, apart. RPBE has no dispersion term, so can put a state that dispersion binds, as it does a large adsorbed molecule, far too high. The methods' agreement is therefore also counted without it. A value “on a cluster” is a hybrid's on the slab, corrected to the named method on a cluster that is cut from it, and so isn't independent of that hybrid's."}], "members": [{"member": "hydroxylated MgO(111), with 13.1 bridging OH per nm²", "note": "Its own record lists a doubt. In its adsorbed state a bond of the surface's own has already changed.", "r²SCAN+rVV10": -0.68, "HSE06-D3(BJ)": -0.66, "rev-vdW-DF2": -0.63, "RPBE": -0.09}, {"member": "α-cristobalite SiO₂(101) with 4.9 single silanols per nm²", "r²SCAN+rVV10": -1.07, "HSE06-D3(BJ)": -0.95, "rev-vdW-DF2": -0.96, "RPBE": -0.44, "ωB97M-V on a cluster": -1.01}], "agreement": {"margin": 0.03, "all methods but RPBE and ωB97M-V on a cluster": {"on_each_member's_sign": {"agree": 2, "disagree": 0}, "on_each_pair's_order": {"agree": 1, "disagree": 0}}, "all methods": {"on_each_member's_sign": {"agree": 2, "disagree": 0}, "on_each_pair's_order": {"agree": 1, "disagree": 0}}, "HSE06-D3(BJ) against r²SCAN+rVV10": {"on_each_member's_sign": {"agree": 2, "disagree": 0}, "on_each_pair's_order": {"agree": 1, "disagree": 0}, "mean_difference": 0.07, "mean_absolute_difference_as_percent_of_the_mean_size": 8.0, "mean_absolute_difference_in_changes_between_members_as_percent_of_their_mean_size": 25.6}, "rev-vdW-DF2 against r²SCAN+rVV10": {"on_each_member's_sign": {"agree": 2, "disagree": 0}, "on_each_pair's_order": {"agree": 1, "disagree": 0}, "mean_difference": 0.08, "mean_absolute_difference_as_percent_of_the_mean_size": 9.1, "mean_absolute_difference_in_changes_between_members_as_percent_of_their_mean_size": 15.4}, "RPBE against r²SCAN+rVV10": {"on_each_member's_sign": {"agree": 2, "disagree": 0}, "on_each_pair's_order": {"agree": 1, "disagree": 0}, "mean_difference": 0.61, "mean_absolute_difference_as_percent_of_the_mean_size": 69.7, "mean_absolute_difference_in_changes_between_members_as_percent_of_their_mean_size": 10.3}}}, {"quantity": "the reaction energy, in eV", "methods_and_checks": [{"for": ["hydroxylated MgO(111), with 13.1 bridging OH per nm²"], "about": "Plane-wave PAW DFT on slabs in VASP 6.6.1, with no zero-point terms. A learned potential proposed the structures, r²SCAN+rVV10 converged them, and any other method is a single point on those. This sort of step missed our check against measurements. Against 4 measured apparent activation energies, of silanes with silica's OH and of water with Al–CH₃, with zero-point terms added, r²SCAN+rVV10 was off by 0.27 eV on average (31% of their mean size), and too low in 2. On the same structures the error was 0.26 eV (30%) in HSE06-D3(BJ), 0.28 eV (33%) in rev-vdW-DF2, 0.48 eV (56%) in RPBE. Of 5 differences over 0.3 eV between those cases, r²SCAN+rVV10 had the right sign in 3, and was off by 0.45 eV (55%) on average. One reference was measured in supercritical CO₂, and one is our slope through two measured rates. No barrier of a metal precursor, or on a nitride, was checked. As a rough test of energies, one molecule's ligand exchanges in r²SCAN+rVV10 released this share of a whole cycle's measured heat, which includes the film's condensation: 72% for Al₂O₃. These checks, and any counts of repeated searches, are from calculations in our DFT code, another code. On our DFT code's structures for 81 cases, VASP's barriers and energies differed from that code's by a mean 0.016 eV in r²SCAN+rVV10 (1.4% of their mean size), by 0.009 eV or less in HSE06-D3(BJ) and RPBE (under 1%), and by 0.031 eV in rev-vdW-DF2 (3%). In the 38 quickest of 64 cases that were repeated whole, r²SCAN+rVV10's values differed by a median 0.013 eV (1%). But three of those searches ended with another path or site, and had values up to fourfold, or 1.5 eV, apart. RPBE has no dispersion term, so can put a state that dispersion binds, as it does a large adsorbed molecule, far too high. The methods' agreement is therefore also counted without it."}, {"for": ["α-cristobalite SiO₂(101) with 4.9 single silanols per nm²"], "about": "Plane-wave PAW DFT on slabs in VASP 6.6.1, with no zero-point terms. A learned potential proposed the structures, r²SCAN+rVV10 converged them, and any other method is a single point on those. This sort of step missed our check against measurements. Against 4 measured apparent activation energies, of silanes with silica's OH and of water with Al–CH₃, with zero-point terms added, r²SCAN+rVV10 was off by 0.27 eV on average (31% of their mean size), and too low in 2. On the same structures the error was 0.26 eV (30%) in HSE06-D3(BJ), 0.28 eV (33%) in rev-vdW-DF2, 0.48 eV (56%) in RPBE. Of 5 differences over 0.3 eV between those cases, r²SCAN+rVV10 had the right sign in 3, and was off by 0.45 eV (55%) on average. One reference was measured in supercritical CO₂, and one is our slope through two measured rates. No barrier of a metal precursor, or on a nitride, was checked. As a rough test of energies, one molecule's ligand exchanges in r²SCAN+rVV10 released this share of a whole cycle's measured heat, which includes the film's condensation: 72% for Al₂O₃. These checks, and any counts of repeated searches, are from calculations in our DFT code, another code. On our DFT code's structures for 81 cases, VASP's barriers and energies differed from that code's by a mean 0.016 eV in r²SCAN+rVV10 (1.4% of their mean size), by 0.009 eV or less in HSE06-D3(BJ) and RPBE (under 1%), and by 0.031 eV in rev-vdW-DF2 (3%). In the 38 quickest of 64 cases that were repeated whole, r²SCAN+rVV10's values differed by a median 0.013 eV (1%). But three of those searches ended with another path or site, and had values up to fourfold, or 1.5 eV, apart. RPBE has no dispersion term, so can put a state that dispersion binds, as it does a large adsorbed molecule, far too high. The methods' agreement is therefore also counted without it. A value “on a cluster” is a hybrid's on the slab, corrected to the named method on a cluster that is cut from it, and so isn't independent of that hybrid's."}], "members": [{"member": "hydroxylated MgO(111), with 13.1 bridging OH per nm²", "note": "Its own record lists a doubt.", "r²SCAN+rVV10": 0.43, "HSE06-D3(BJ)": 0.59, "rev-vdW-DF2": 0.29, "RPBE": -0.34}, {"member": "α-cristobalite SiO₂(101) with 4.9 single silanols per nm²", "r²SCAN+rVV10": -0.02, "HSE06-D3(BJ)": 0.07, "rev-vdW-DF2": -0.12, "RPBE": -0.45, "ωB97M-V on a cluster": -0.03}], "agreement": {"margin": 0.03, "all methods but RPBE and ωB97M-V on a cluster": {"on_each_member's_sign": {"agree": 1, "disagree": 1}, "on_each_pair's_order": {"agree": 1, "disagree": 0}}, "all methods": {"on_each_member's_sign": {"agree": 0, "disagree": 2}, "on_each_pair's_order": {"agree": 1, "disagree": 0}}, "HSE06-D3(BJ) against r²SCAN+rVV10": {"on_each_member's_sign": {"agree": 1, "disagree": 0, "too_close_to_tell": 1}, "on_each_pair's_order": {"agree": 1, "disagree": 0}, "mean_difference": 0.125, "mean_absolute_difference_as_percent_of_the_mean_size": 55.6, "mean_absolute_difference_in_changes_between_members_as_percent_of_their_mean_size": 15.6}, "rev-vdW-DF2 against r²SCAN+rVV10": {"on_each_member's_sign": {"agree": 1, "disagree": 0, "too_close_to_tell": 1}, "on_each_pair's_order": {"agree": 1, "disagree": 0}, "mean_difference": -0.12, "mean_absolute_difference_as_percent_of_the_mean_size": 53.3, "mean_absolute_difference_in_changes_between_members_as_percent_of_their_mean_size": 8.9}, "RPBE against r²SCAN+rVV10": {"on_each_member's_sign": {"agree": 0, "disagree": 1, "too_close_to_tell": 1}, "on_each_pair's_order": {"agree": 1, "disagree": 0}, "mean_difference": -0.6, "mean_absolute_difference_as_percent_of_the_mean_size": 266.7, "mean_absolute_difference_in_changes_between_members_as_percent_of_their_mean_size": 75.6}}}]}